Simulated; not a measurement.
{"formula": "InP", "space_group": "F-43m", "property": "Seebeck coefficient against doping and temperature", "of": {"carriers": "electrons"}, "method": {"name": "Boltzmann equation at a constant relaxation time, on HSE06's bands with spin–orbit coupling, as our own script fitted them to its levels and r²SCAN's", "program": "The DFT code and BoltzTraP2 26.3.1", "known_error": "In our only tests with gaps over 1 eV in r²SCAN, on three oxides and TiCoSb, whose gaps reach 2.2 eV, it fell short of all 14 measured coefficients, typically by a third."}, "notes": ["BoltzTraP2 interpolated the bands from 112 k-points that symmetry leaves distinct, and misses further points near the edges by about 1 meV.", "Each mass is that of one parabolic band with as many electrons and the same conductivity or Seebeck coefficient.", "While one sign of carrier conducts, the coefficient depends on how the relaxation time changes with energy, and not on its length. The second set of values has scattering in proportion to the density of states, which in doped crystals missed measurements by more, nearly always falling short, and sometimes had the wrong sign.", "Doping only moves the Fermi level in the static crystal's bands, which is crude at 10²¹ per cm³. Phonon drag and polarons are left out, and whether the crystal can be so doped or so heated isn't calculated."], "caution": "Some of these results are doubtful; see the notes after them.", "structure": {"cell": {"a": 5.886}, "sites": [["In", "4a", 0, 0, 0], ["P", "4c", 0.25, 0.25, 0.25]], "relaxed_in": "r²SCAN+rVV10", "starting_structure": "a measured one from the Crystallography Open Database"}, "values": {"net_doping_per_cm3": [1e+18, 1e+19, 1e+20, 1e+21], "seebeck_coefficient_microvolt_per_K": {"300 K": [-192, -61, null, null], "600 K": [-281, -115, null, null], "900 K": [-338, -161, null, null]}, "seebeck_coefficient_with_scattering_by_density_of_states_microvolt_per_K": {"300 K": [-144, -30, null, null], "600 K": [-223, -65, null, null], "900 K": [-273, -99, null, null]}, "conductivity_over_relaxation_time_1e18_per_ohm_m_s": {"300 K": [0.29, 2.5, null, null], "600 K": [0.26, 2.4, null, null], "900 K": [0.24, 2.2, null, null]}, "undoped_seebeck_coefficient_microvolt_per_K": {"900 K": -478}, "undoped_seebeck_coefficient_with_scattering_by_density_of_states_microvolt_per_K": {"900 K": -759}, "undoped_conductivity_over_relaxation_time_1e18_per_ohm_m_s": {"900 K": 0.00091}, "undoped_carriers_of_each_sign_per_cm3": {"900 K": 3100000000000000.0}, "fermi_level_above_the_conduction_band_bottom_eV": {"300 K": [0.02, 0.17, null, null], "600 K": [-0.03, 0.15, null, null], "900 K": [-0.1, 0.12, null, null]}, "conductivity_mass_in_electron_masses": {"300 K": [0.097, 0.11, null, null], "600 K": [0.11, 0.12, null, null], "900 K": [0.12, 0.13, null, null]}, "seebeck_mass_in_electron_masses": {"300 K": [0.09, 0.097, null, null], "600 K": [0.094, 0.099, null, null], "900 K": [0.099, 0.1, null, null]}, "highest_power_factor_over_relaxation_time_1e10_W_per_m_K2_s": {"300 K": 1.2, "600 K": 3.2, "900 K": 6.6}, "doping_at_that_power_factor_per_cm3": {"300 K": 2e+18, "600 K": 7e+18, "900 K": 8e+19}, "seebeck_coefficient_at_that_power_factor_microvolt_per_K": {"300 K": -136, "600 K": -136, "900 K": -73}, "with_a_coefficient_of_at_least_100_microvolt_per_K": {"highest_power_factor_over_relaxation_time_1e10_W_per_m_K2_s": {"900 K": 5.8}, "doping_at_that_power_factor_per_cm3": {"900 K": 2e+19}, "seebeck_coefficient_at_that_power_factor_microvolt_per_K": {"900 K": -130}}, "gap_of_these_bands_eV": 1.4}, "ground_state": {"method": "r²SCAN+rVV10", "program": "dft", "energy_above_hull_meV_per_atom": 0, "magnetic_order": "none"}, "notes_on_the_results": {"notes": ["The bands are r²SCAN's, corrected by a fit to HSE06's own levels at 58 k-points. Near the edges the fit misses a point that is left out of it by about 3 meV, on average.", "The bands have a gap of 1.40 eV, against a gap of 1.06 eV in r²SCAN with spin–orbit coupling.", "Within 0.3 eV of their bottom, the conduction bands have minima at Γ (one valley).", "The undoped values hang on the gap, and the coefficient above all on the assumption that electrons and holes have the same relaxation time. At 900 K they hold only for a perfect crystal, since a real one's defects can outnumber so few carriers. At 900 K the coefficient can be tens of μV/K off, since the sums count no state over 18 kT from the Fermi level. At 300 and 600 K the gap is too wide for the sums to give them.", "A null Seebeck coefficient at one doping is where the Fermi level would lie over 0.5 eV beyond the gap, which wasn't calculated.", "The highest power factor is sought among the dopings of 10¹⁷ to 10²¹ per cm³ that give the coefficient the carriers' own sign, and leave the Fermi level within 0.5 eV of the gap. At 900 K it is still rising at one of those limits. At 900 K its coefficient is under 100 μV/K in size, so the carriers' own conduction of heat would leave a poor thermoelectric.", "The remaining notes are on the crystal's structure and ground state.", "At its size, the gap in r²SCAN+rVV10 is typically 20 to 40% too narrow, by our tests, and can be under half the real one."]}, "run_times": {"this_property": ["r²SCAN single point, 2 runs (2 atoms): 1 s (6×6×6 k-mesh) and 2 s (9×9×9 k-mesh) on 4 vCPUs (Intel Xeon).", "r²SCAN single point with band energies, 2 runs (2 atoms, 6×6×6 k-mesh): 2 s (bands at 45 k-points) and 3 s (bands at 8 k-points) on 4 vCPUs (Intel Xeon).", "r²SCAN+SOC single point with band energies, 5 runs (2 atoms, 6×6×6 k-mesh): from 4 s (bands at 10 k-points) to 12 s (bands at 64 k-points) on 4 vCPUs, summing to 35 s.", "Gaussian-process model of a hybrid's correction to the bands, 3 runs: 1 to 2 s each on 4 vCPUs (AMD EPYC), summing to 4 s.", "HSE06+SOC single point with band energies, 2 runs (2 atoms, 5×5×5 k-mesh, light settings): 73 s (bands at 20 k-points) and 3.9 min (bands at 28 k-points) on 16 vCPUs.", "BoltzTraP2, band interpolation and Boltzmann transport (2 atoms, 8 bands, 112 irreducible k-points): 18 s on 4 vCPUs (AMD EPYC).", "BoltzTraP2, band interpolation and search for valleys (2 atoms, 8 bands, 112 irreducible k-points): 26 s on 4 vCPUs (AMD EPYC).", "Together these used 87 vCPU-minutes."]}}